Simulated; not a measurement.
{"step": "AlH(Me-amd)* → Al(Me-amd)* + H*", "abbreviations": {"Me-amd": "N,N'-dimethylacetamidinate, C4H9N2"}, "face": "Ni(111)", "about": "Part of a network of reactions for the thermal atomic layer deposition of Ni on itself. The slab was cut from the crystal at rev-vdW-DF2's lattice (a = 3.497 Å), and is 6.1 Å thick, with its lowest 50% of atoms held. It's a magnet in rev-vdW-DF2, with up to 0.7 μB on an atom, and the learned potentials that proposed its structures take no spin. In rev-vdW-DF2's tests of this slab with Cl, CO and an adatom, a finer k-mesh than the energies' moved an energy of adsorption by up to 0.01 eV (0.8%), a wider cell (where the site was the same) by 0.007 eV (0.4%), and more held layers by 0.01 eV (0.6%), where the percentages are of those energies' mean size. r²SCAN+rVV10 makes the clean slab a stronger magnet than rev-vdW-DF2 does (0.81 μB an atom against 0.65), and can stand apart on it: counted from CH₄ and H₂, it puts a C atom 0.48 eV higher, against at most 0.13 on the pure metals without spin.", "method": "Plane-wave PAW DFT in our DFT code. rev-vdW-DF2 made the structures and vibrations, from starts that learned potentials proposed, and r²SCAN+rVV10, optB88-vdW and RPBE are single points on those structures. optB88-vdW is close kin to rev-vdW-DF2, so their agreement shows little, and RPBE has no dispersion, so it binds large fragments too weakly. A star marks what is adsorbed. Each fragment is alone in its cell on a clean face, where a film that grows is crowded and rough. Energies are electronic, with no zero-point energy unless they say so. The slab is Ni64, with its lowest 32 atoms held, in a cell of 0.85 nm² by 25 Å, with a dipole correction. Its k-mesh is 2×2 shifted for structures and 3×3 shifted for energies, which are extrapolated from a Gaussian smearing of 0.2 eV. Each energy had a search for lower electronic states. rev-vdW-DF2's also tested for a magnet, and the other methods have spin only where it found one. Wavenumbers are with the slab held still, so by the reduced mass the stretch of a bond to one of its atoms is too low, by up to about half where that atom is much the lighter. Reactants and products are each at their lowest found, and apart, from runs that aren't among those timed here. Atoms count as bonded within 1.22 times the sum of their covalent radii plus 0.1 Å, and hollows of different stacking aren't told apart.", "search": "The learned potential PET-MAD began 18 scans and 40 guesses with the bonds half made, and refined the lowest, which it also tried at 24 other places. Another learned potential climbed from 32 copies of the lowest tops. DFT tried 4 of the lowest paths, and a lower one may exist. Moves between sites and conformers are taken to be faster than the step. One calculator jumped between all these structures, which is the likely cause of any warning on its trajectory's energy.", "known_errors": ["Against 15 barriers of small molecules on Ru, Rh, Ir and NiAl, derived from measurements (three are those of functionals that match molecular beams, one of them RPBE), the mean absolute error was 0.41 eV (46% of the mean size) in rev-vdW-DF2, 0.50 (55%) in r²SCAN+rVV10, 0.35 (39%) in optB88-vdW and 0.16 (18%) in RPBE. On average rev-vdW-DF2 put the 7 from the gas 0.56 eV (77%) too low, the 5 splittings on the surface 0.29 eV (31%) too low and the 3 recombinations 0.28 eV (22%) too high. In rev-vdW-DF2, 29 differences between them of over 0.2 eV (0.87 on average) were 58% off, and 86% had the right sign. So rev-vdW-DF2 missed our pass mark (0.2 eV and 25%, with differences under 50% off and 85% right in sign). RPBE met it. Trends between faces are barely tested. No measured case had a halogen, a precursor or a large ligand, or was on Mo or a silicide.", "In all 26 whole reactions that were checked against tabulated enthalpies (of metal halides, carbonyls and RuO₄), all four methods put the way from the gaseous precursor to the film too far uphill, by a mean 1.6 to 1.9 eV a molecule (47% to 57% of the mean size). Their spread doesn't show this error, and how it's shared among the steps is unknown.", "A random 162 steps were searched again on PET-MAD alone, about three times as hard and from another seed. In rev-vdW-DF2 its top was over 0.1 eV lower (about 14% of a typical barrier) in 24, and that much higher in 11. Only 10 of the lower ones were converged saddles that lead to the products, and those were at most 0.5 eV lower.", "As a test of the program alone, VASP made r²SCAN+rVV10 single points on the same structures for 1099 steps of smaller fragments without spin. Its barriers differed from our DFT code's by a mean 0.004 eV (0.6% of their mean size), and by at most 0.03."], "outcome": "On the lowest proposed path DFT found no saddle, and its start relaxed straight to the products. The top is no stationary point: DFT relaxed it with its reacting coordinates held where PET-MAD's path was highest, and with springs on any other bond within the adsorbate that was about to part. Its distances from the slab were held too, as a first relaxation slid away from that point or was otherwise unsound.", "in_rev-vdW-DF2": {"apart": {"AlH(Me-amd)*": "Al to 3 Ni; N to 1 Ni (×2); C to 1 Ni", "Al(Me-amd)*": "Al to 3 Ni", "H*": "H to 3 Ni"}, "along_the_path": {"top": {"eV_against_the_top_on_the_structures_mesh": 0.0, "parting_Al1–H17_Å": 2.14, "bonded": "Al to 4 Ni; N to 1 Ni; H to 2 Ni"}, "after": {"eV_against_the_top_on_the_structures_mesh": -0.9, "parting_Al1–H17_Å": 3.06, "bonded": "Al to 3 Ni; H to 3 Ni"}}, "at_the_top": {"bonds_to_the_slab_Å": {"Al1–Ni(s)": [2.29, 2.3, 2.43, 2.8], "N6–Ni(s)": [2.08], "H17–Ni(s)": [1.6, 1.7]}, "own_bonds_Å": {"Al1–N6": 2.03, "C2–N6": 1.46, "Al1–C7": 2.42, "N6–C7": 1.38, "C7–C8": 1.49, "Al1–N12": 1.94, "C7–N12": 1.32, "N12–C13": 1.45}, "bader_charge_e": 0.81, "bader_charges_e": {"Al1": 1.9, "C2": 0.32, "N6": -1.26, "C7": 0.93, "C8": 0.01, "N12": -1.36, "C13": 0.33}, "work_function_eV": {"clean": 5.33, "with_it": 3.5}, "d_band_centre_of_the_bonded_atoms_when_clean_eV": -1.46, "moment_of_the_cell_μB": {"clean": 41.45, "with_it": 39.92}, "largest_move_of_a_slab_atom_Å": 0.28, "structure_Å": "Al1 0.00 0.00 1.77; C2 1.27 -2.82 2.87; H3 1.41 -2.61 3.94; H4 2.22 -2.62 2.35; H5 1.04 -3.89 2.73; N6 0.24 -1.95 2.30; C7 -0.98 -1.87 2.94; C8 -1.71 -3.04 3.52; H9 -1.66 -3.01 4.62; H10 -1.29 -3.98 3.16; H11 -2.77 -3.00 3.23; N12 -1.41 -0.62 2.95; C13 -2.78 -0.25 3.28; H14 -3.02 -0.53 4.32; H15 -2.89 0.83 3.16; H16 -3.50 -0.74 2.60; H17 -1.20 1.67 1.18; Ni(s) 0.05 1.83 0.18; Ni(s) 1.35 -0.28 -0.06; Ni(s) 0.04 -2.37 0.27; Ni(s) -1.28 -0.29 -0.12; Ni(s) -2.45 1.87 0.05"}}, "notes": ["Another path has a saddle in rev-vdW-DF2, at +0.44 eV from this top.", "In RPBE the top lies below the reactants or the products, so the barrier is only the rise to the higher of those."], "run_times": ["a search for a fragment's poses with the learned potential PET-MAD (81 atoms): 1,432 s on 16 vCPUs (Intel Xeon).", "a search for a step's saddles with the learned potential PET-MAD (81 atoms): 1,394 s on 16 vCPUs (AMD EPYC).", "rev-vdW-DF2 search for a saddle and its ends in our DFT code, with the learned potential PET-MAD choosing the steps, 3 runs (81 atoms): 1,675 to 2,400 s each on 16 vCPUs (AMD EPYC, Intel Xeon).", "rev-vdW-DF2 relaxation of a slab in our DFT code (64 atoms): 78 s on 16 vCPUs (AMD EPYC).", "rev-vdW-DF2 single point on a slab in our DFT code, with a search for lower electronic states, 3 runs (64 to 81 atoms): 123 to 299 s each on 16 vCPUs (AMD EPYC, Intel Xeon).", "r²SCAN+rVV10 single point on a slab in our DFT code, with a search for lower electronic states, 2 runs (64 to 81 atoms): 733 to 859 s each on 16 vCPUs (AMD EPYC, Intel Xeon).", "optB88-vdW single point on a slab in our DFT code, with a search for lower electronic states, 2 runs (64 to 81 atoms): 463 to 591 s each on 16 vCPUs (Intel Xeon).", "RPBE single point on a slab in our DFT code, with a search for lower electronic states, 2 runs (64 to 81 atoms): 187 to 417 s each on 16 vCPUs (Intel Xeon).", "searches for saddles and their ends with a learned potential, and not DFT (81 atoms): 26 s on one shared H100.", "rev-vdW-DF2 relaxation of a held top in our DFT code, with the learned potential PET-MAD choosing the steps (81 atoms): 250 s on 16 vCPUs (AMD EPYC).", "rev-vdW-DF2 force constants of an adsorbate by finite differences in our DFT code, 3 runs (81 atoms): 1,364 to 2,130 s each on 16 vCPUs (Intel Xeon)."]}